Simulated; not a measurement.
{"material": "MoSi₂ on Ga₂AsSb(001)", "family": "semiconductors under one contact", "design": {"semiconductor": "Ga2AsSb", "face": "(001)", "contact": "MoSi2"}, "name": "MoSi₂ on Ga₂AsSb(001)", "semiconductor": "Ga2AsSb", "semiconductor_face": "(001)", "contact": "MoSi2", "contact_structure": "MoSi₂ type", "contact_space_group": "I4/mmm", "spin": "none, so any magnetic order is left out", "terminating_element": null, "segregated_element": null, "method": "Periodic cells of alternating semiconductor and contact, each with two interfaces and its own orientation of the contact, which takes the strain. The learned potential PET-MAD chose each cell's endings and arrangement. Our DFT code then relaxed all but the semiconductor's middle in r²SCAN (PAW, 480 eV). A barrier joins r²SCAN's Fermi level to the bulk's HSE06 band edges through the electrostatic potential in that middle, with spin–orbit coupling in the valence edge. It and the interface energy are means of the cell's two interfaces. The interface energy is against the bulk semiconductor and the strained contact, whose strain energy is the learned potential's, at the chemical potentials given, which are in the middle of any range that is left free, and against the pure element for any added atoms. That with no reservoir has each cell at the potentials that favour it least, of those that the two crystals allow with the difference between the two mixed elements held as given. A relaxation has settled once its forces are under 0.12 eV/Å and the next step promises under 0.03 eV, or once they are under 0.35 eV/Å and two steps have gained under 0.03 eV.", "check_against_measurements": {"summary": "The calculated electron barriers were compared with 84 published values, for cleanly laid metals and a few silicides on 16 semiconductors, and their difference between two semiconductors under one contact was 0.42 eV off (root mean square), or 0.38 eV without two partly finished cases. Diamond, SiC, GaN and ZnO were then set aside, as their barriers had been 0.6 to 1.2 eV off in separate checks of changing the contact, and on the other eleven it was 0.30 eV off, against 0.58 eV for predicting none, with barriers that were 0.16 eV too low on average, and nearly 0.4 eV on ZnS, ZnTe and CdTe. The difference between two contacts on one III–V crystal was worse than predicting none, and so was that between two nitrides or other such compounds on Si or Ge. On Ge, counting a later comparison, six of the seven contacts that were calculated under 0.35 eV measure 0.49 to 0.60. The ordered alloys, InAs, GaSb, AlSb, AlP, BP, BAs, BeTe, CdSe, the polar faces of CdS, compound contacts on any of these but Si and Ge, hole barriers, interface energies and the effect of changing the face are unchecked.", "properties": {"electron barrier": {"bar": "missed, with an error in a change of 0.42 eV, against a bar of 0.40 and 1.50 for predicting no change, once two partly finished cases are counted", "least_change_taken_as_resolved": "0.45 eV"}}, "failed": {"a barrier's change between two contacts on one III–V crystal": "an error in a change of 0.22 eV, against a bar of 0.40 and 0.17 for predicting no change", "a barrier's change between two nitrides or other such compounds on Si or Ge": "an error in a change of 0.36 eV, against a bar of 0.40 and 0.26 for predicting no change"}}, "notes": ["arsenic's chemical potential is against its layers as r²SCAN relaxed them, which lie much further apart than in grey arsenic", "every interface is clean and at 0 K; the search lets the outer 3 to 4 Å of each crystal mix, which for a reactive metal can take up most or all of the contact, as that may be only 11 Å thick", "the search is short and can miss the lowest arrangement, and the barriers have no image lowering or band bending", "the k-mesh is shifted to leave out the zone's centre, so states at a band's very edge aren't sampled; a negative barrier means that the Fermi level lies in the band, and its size is rough", "VASP supplied the band edges' small steps from the k-mesh to the true extrema, and the spin–orbit shift", "the two mixed elements' chemical potentials differ as the energies of formation of GaAs and GaSb do, or as nearly as the contact allows", "Ga₂AsSb is an ordered crystal, which stands for the alloy with equal parts", "a parent compound's calculated gap is 0.2 to 0.4 eV too narrow, so this crystal's is probably narrower than the real alloy's"], "caution": "Some of these results are doubtful; see the notes after them.", "electron_barrier_eV": 0.22, "hole_barrier_eV": 0.19, "hse06_band_gap_eV": 0.41, "interface_energy_J_per_m2": 1.79, "interface_energy_with_no_reservoir_J_per_m2": 2.01, "values_are": "means over the cells", "cells_without_a_result": 0, "barrier_standard_error_eV": 0.08, "barrier_standard_error_is": "from the difference between a cell's two interfaces", "chemical_potentials_against_the_elements_eV": {"Ga": -0.2, "As": -0.63, "Sb": -0.2, "Mo": -0.71, "Si": -0.35}, "cells": [{"contact_face": "(101)", "contact_strains_percent": [4.3, -1.1], "area_angstrom2": 69.7, "formula": "As20Ga36Mo25Sb21Si50", "electron_barrier_eV": 0.28, "hole_barrier_eV": 0.13, "interface_energy_J_per_m2": 1.64, "rough_electron_barriers_at_the_semiconductors_upper_and_lower_faces_from_the_field_in_its_middle_eV": [0.03, 0.53], "k_mesh": [4, 4, 1], "largest_force_eV_per_angstrom": 0.044, "relaxation_settled": true, "thickest_mixed_layer_angstrom": 0.0, "contact_atoms": 75, "contact_atoms_over_3.6_angstrom_from_the_semiconductors": 53, "structure_from_the_learned_potential": {"lattice_angstrom": [[-8.351, 0.0, 0.0], [-4.176, -8.351, 0.0], [1.166, -2.94, 43.52]], "species": ["Si", "Si", "Si", "Si", "Si", "Si", "Si", "Si", "Si", "Si", "Mo", "Mo", "Mo", "Mo", "Mo", "Si", "Si", "Si", "Si", "Si", "As", "As", "As", "As", "Ga", "Ga", "Ga", "Ga", "Sb", "Sb", "Sb", "Sb", "Ga", "Ga", "Ga", "Ga", "As", "As", "As", "As", "Ga", "Ga", "Ga", "Ga", "Sb", "Sb", "Sb", "Sb", "Ga", "Ga", "Ga", "Ga", "As", "As", "As", "As", "Ga", "Ga", "Ga", "Ga", "Sb", "Sb", "Sb", "Sb", "Ga", "Ga", "Ga", "Ga", "As", "As", "As", "As", "Ga", "Ga", "Ga", "Ga", "Sb", "Sb", "Sb", "Sb", "Ga", "Ga", "Ga", "Ga", "As", "As", "As", "As", "Ga", "Ga", "Ga", "Ga", "Sb", "Sb", "Sb", "Sb", "Sb", "Si", "Si", "Si", "Si", "Si", "Mo", "Mo", "Mo", "Mo", "Mo", "Si", "Si", "Si", "Si", "Si", "Si", "Si", "Si", "Si", "Si", "Mo", "Mo", "Mo", "Mo", "Mo", "Si", "Si", "Si", "Si", "Si", "Si", "Si", "Si", "Si", "Si", "Mo", "Mo", "Mo", "Mo", "Mo", "Si", "Si", "Si", "Si", "Si", "Si", "Si", "Si", "Si", "Si", "Mo", "Mo", "Mo", "Mo", "Mo"], "cartesian_positions_angstrom": [[-4.832, -2.081, -17.452], [-9.012, -7.09, -17.449], [-4.836, -5.422, -17.45], [-0.653, -0.428, -17.436], [-9.005, -3.734, -17.437], [-3.029, -3.755, -16.478], [-3.028, -0.407, -16.479], [-11.378, -7.079, -16.438], [-7.203, -5.432, -16.438], [-7.2, -2.08, -16.425], [-5.426, -3.76, -15.571], [-9.598, -5.383, -15.572], [-5.422, -7.13, -15.572], [-5.426, -0.404, -15.57], [-1.249, -2.082, -15.569], [-3.73, -2.084, -14.718], [-3.763, -5.386, -14.649], [-7.938, -7.133, -14.651], [-7.943, -0.397, -14.636], [-7.941, -3.773, -14.635], [-10.465, -4.741, -13.147], [-6.288, -7.776, -13.15], [-6.24, -0.218, -13.064], [-6.237, -3.95, -13.062], [-2.125, -2.082, -12.674], [-10.384, -6.573, -11.649], [-6.209, -5.948, -11.646], [-6.262, -2.083, -11.544], [-8.607, -2.081, -10.41], [-3.936, -2.082, -10.388], [-4.127, -6.257, -10.116], [-8.305, -6.262, -10.115], [-8.428, -4.088, -8.681], [-0.078, -0.077, -8.679], [-4.101, -4.089, -8.668], [-4.103, -0.078, -8.666], [-10.436, -4.159, -7.224], [-6.266, -4.12, -7.349], [-10.443, -8.397, -7.348], [-2.086, -0.008, -7.223], [-10.44, -6.307, -5.929], [-6.264, -6.21, -5.929], [-6.264, -2.083, -5.923], [-2.087, -2.083, -5.872], [-8.351, -6.264, -4.326], [-4.176, -6.264, -4.326], [-4.176, -2.088, -4.326], [-8.351, -2.088, -4.326], [-8.351, -4.176, -2.748], [-4.176, -4.176, -2.748], [-4.176, 0.0, -2.748], [0.0, 0.0, -2.748], [-10.439, -4.176, -1.374], [-6.264, -4.176, -1.374], [-10.439, -8.351, -1.374], [-2.088, 0.0, -1.374], [-10.439, -6.264, 0.0], [-6.264, -6.264, 0.0], [-6.264, -2.088, 0.0], [-2.088, -2.088, 0.0], [-8.351, -6.264, 1.579], [-4.176, -6.264, 1.579], [-4.176, -2.088, 1.579], [-8.351, -2.088, 1.579], [-8.351, -4.176, 3.158], [-4.176, -4.176, 3.158], [-4.176, 0.0, 3.158], [0.0, 0.0, 3.158], [-10.439, -4.176, 4.531], [-6.264, -4.176, 4.531], [-10.439, -8.351, 4.531], [-2.088, 0.0, 4.531], [-10.433, -6.267, 5.903], [-6.273, -6.267, 5.905], [-6.256, -2.083, 5.911], [-2.099, -2.083, 5.913], [-4.176, -6.285, 7.47], [-8.352, -2.083, 7.484], [-8.354, -6.283, 7.508], [-4.179, -2.069, 7.524], [-4.177, -4.203, 9.039], [-8.355, -4.173, 9.051], [-12.525, -8.354, 9.072], [-8.357, -8.34, 9.151], [-6.257, -4.221, 10.417], [-10.448, -4.206, 10.421], [-6.212, -8.339, 10.509], [-10.496, -8.334, 10.521], [-6.246, -2.164, 11.82], [-2.064, -2.143, 11.827], [-6.166, -6.239, 11.958], [-10.508, -6.211, 11.961], [-8.317, -3.046, 13.472], [-4.162, -4.963, 13.486], [-4.174, -1.581, 13.505], [-8.351, -6.912, 13.514], [-8.337, -0.073, 13.634], [-6.524, -0.017, 15.449], [-10.698, -5.032, 15.469], [-6.524, -3.357, 15.503], [-6.529, -6.708, 15.533], [-2.352, -1.676, 15.555], [-9.011, -6.698, 16.298], [-9.01, -3.344, 16.3], [-4.84, -5.041, 16.3], [-4.831, -1.689, 16.302], [-0.682, -0.015, 16.369], [-11.414, -6.705, 17.242], [-7.24, -1.669, 17.252], [-7.246, -5.02, 17.252], [-3.069, -3.377, 17.251], [-7.245, -8.36, 17.282], [-9.61, -5.024, 18.206], [-5.434, -3.358, 18.21], [-9.608, -8.366, 18.214], [-5.432, -6.687, 18.23], [-1.258, -1.697, 18.23], [-3.66, -5.026, 19.212], [-7.838, -6.694, 19.219], [-7.831, -0.017, 19.221], [-3.662, -1.691, 19.218], [-7.836, -3.36, 19.213], [-6.057, -5.024, 20.196], [-10.232, -6.696, 20.192], [-6.057, -8.366, 20.196], [-6.056, -1.686, 20.192], [-1.881, -3.357, 20.194], [-8.417, -5.023, 21.166], [-4.241, -6.695, 21.166], [-8.417, -8.366, 21.167], [-8.416, -1.684, 21.166], [-4.241, -3.356, 21.166], [-10.815, -5.026, 22.138], [-6.638, -6.696, 22.143], [-6.638, -0.016, 22.142], [-2.463, -1.686, 22.142], [-6.638, -3.356, 22.142], [-4.856, -5.024, 23.139], [-9.029, -6.696, 23.134], [-4.855, -8.364, 23.138], [-4.855, -1.684, 23.137], [-9.029, -3.352, 23.134], [-7.216, -5.022, 24.111], [-11.392, -6.694, 24.101], [-7.215, -8.359, 24.114], [-7.215, -1.686, 24.113], [-3.041, -3.351, 24.101], [-9.619, -5.024, 25.058], [-5.441, -6.694, 25.069], [-5.441, -0.013, 25.066], [-1.265, -1.685, 25.066], [-5.441, -3.355, 25.069]]}, "structure_relaxed_in_r2scan": {"lattice_angstrom": [[-8.351, 0.0, 0.0], [-4.176, -8.351, 0.0], [1.053, -2.94, 43.536]], "species": ["Si", "Si", "Si", "Si", "Si", "Si", "Si", "Si", "Si", "Si", "Mo", "Mo", "Mo", "Mo", "Mo", "Si", "Si", "Si", "Si", "Si", "As", "As", "As", "As", "Ga", "Ga", "Ga", "Ga", "Sb", "Sb", "Sb", "Sb", "Ga", "Ga", "Ga", "Ga", "As", "As", "As", "As", "Ga", "Ga", "Ga", "Ga", "Sb", "Sb", "Sb", "Sb", "Ga", "Ga", "Ga", "Ga", "As", "As", "As", "As", "Ga", "Ga", "Ga", "Ga", "Sb", "Sb", "Sb", "Sb", "Ga", "Ga", "Ga", "Ga", "As", "As", "As", "As", "Ga", "Ga", "Ga", "Ga", "Sb", "Sb", "Sb", "Sb", "Ga", "Ga", "Ga", "Ga", "As", "As", "As", "As", "Ga", "Ga", "Ga", "Ga", "Sb", "Sb", "Sb", "Sb", "Sb", "Si", "Si", "Si", "Si", "Si", "Mo", "Mo", "Mo", "Mo", "Mo", "Si", "Si", "Si", "Si", "Si", "Si", "Si", "Si", "Si", "Si", "Mo", "Mo", "Mo", "Mo", "Mo", "Si", "Si", "Si", "Si", "Si", "Si", "Si", "Si", "Si", "Si", "Mo", "Mo", "Mo", "Mo", "Mo", "Si", "Si", "Si", "Si", "Si", "Si", "Si", "Si", "Si", "Si", "Mo", "Mo", "Mo", "Mo", "Mo"], "cartesian_positions_angstrom": [[-4.78, -2.088, -17.472], [-8.957, -7.09, -17.468], [-4.784, -5.432, -17.471], [-0.593, -0.423, -17.445], [-8.944, -3.747, -17.447], [-2.995, -3.802, -16.49], [-2.995, -0.376, -16.491], [-11.335, -7.089, -16.438], [-7.16, -5.439, -16.443], [-7.162, -2.087, -16.449], [-5.399, -3.766, -15.592], [-9.561, -5.394, -15.589], [-5.387, -7.131, -15.585], [-5.398, -0.41, -15.592], [-1.228, -2.088, -15.59], [-3.699, -2.086, -14.769], [-3.751, -5.399, -14.634], [-7.923, -7.13, -14.636], [-7.93, -0.41, -14.638], [-7.925, -3.764, -14.64], [-10.455, -4.772, -13.156], [-6.276, -7.75, -13.151], [-6.241, -0.24, -13.084], [-6.233, -3.931, -13.082], [-2.218, -2.077, -12.53], [-10.438, -6.605, -11.65], [-6.259, -5.914, -11.647], [-6.313, -2.086, -11.54], [-8.636, -2.085, -10.409], [-4.008, -2.084, -10.367], [-4.17, -6.262, -10.126], [-8.347, -6.261, -10.127], [-8.456, -4.101, -8.681], [-0.1, -0.073, -8.681], [-4.098, -4.112, -8.662], [-4.095, -0.056, -8.661], [-10.446, -4.159, -7.212], [-6.276, -4.119, -7.36], [-10.449, -8.404, -7.359], [-2.092, -0.012, -7.212], [-10.441, -6.315, -5.933], [-6.266, -6.208, -5.933], [-6.264, -2.086, -5.926], [-2.089, -2.086, -5.866], [-8.351, -6.264, -4.326], [-4.176, -6.264, -4.326], [-4.176, -2.088, -4.326], [-8.351, -2.088, -4.326], [-8.351, -4.176, -2.748], [-4.176, -4.176, -2.748], [-4.176, 0.0, -2.748], [0.0, 0.0, -2.748], [-10.439, -4.176, -1.374], [-6.264, -4.176, -1.374], [-10.439, -8.351, -1.374], [-2.088, 0.0, -1.374], [-10.439, -6.264, 0.0], [-6.264, -6.264, 0.0], [-6.264, -2.088, 0.0], [-2.088, -2.088, 0.0], [-8.351, -6.264, 1.579], [-4.176, -6.264, 1.579], [-4.176, -2.088, 1.579], [-8.351, -2.088, 1.579], [-8.351, -4.176, 3.158], [-4.176, -4.176, 3.158], [-4.176, 0.0, 3.158], [0.0, 0.0, 3.158], [-10.439, -4.176, 4.531], [-6.264, -4.176, 4.531], [-10.439, -8.351, 4.531], [-2.088, 0.0, 4.531], [-10.416, -6.267, 5.906], [-6.264, -6.267, 5.911], [-6.24, -2.084, 5.91], [-2.088, -2.084, 5.916], [-4.156, -6.274, 7.47], [-8.332, -2.082, 7.479], [-8.339, -6.282, 7.525], [-4.163, -2.064, 7.532], [-4.135, -4.196, 9.046], [-8.311, -4.161, 9.057], [-12.492, -8.35, 9.054], [-8.33, -8.342, 9.171], [-6.21, -4.204, 10.429], [-10.397, -4.177, 10.43], [-6.154, -8.33, 10.505], [-10.48, -8.33, 10.53], [-6.259, -2.15, 11.855], [-2.037, -2.119, 11.851], [-6.136, -6.236, 11.951], [-10.492, -6.197, 11.962], [-8.268, -3.147, 13.43], [-4.099, -4.974, 13.436], [-4.137, -1.538, 13.453], [-8.301, -6.91, 13.463], [-8.302, -0.077, 13.593], [-6.513, -0.023, 15.406], [-10.69, -5.039, 15.494], [-6.511, -3.357, 15.515], [-6.512, -6.711, 15.551], [-2.339, -1.677, 15.575], [-8.999, -6.712, 16.283], [-9.002, -3.346, 16.285], [-4.826, -5.046, 16.289], [-4.822, -1.682, 16.283], [-0.679, -0.022, 16.335], [-11.424, -6.736, 17.234], [-7.251, -1.652, 17.239], [-7.261, -5.022, 17.253], [-3.085, -3.379, 17.257], [-7.265, -8.365, 17.282], [-9.626, -5.038, 18.194], [-5.45, -3.352, 18.198], [-9.624, -8.368, 18.207], [-5.442, -6.687, 18.218], [-1.268, -1.697, 18.221], [-3.68, -5.027, 19.193], [-7.858, -6.697, 19.2], [-7.852, -0.016, 19.203], [-3.682, -1.691, 19.197], [-7.858, -3.357, 19.188], [-6.085, -5.029, 20.193], [-10.26, -6.698, 20.191], [-6.084, -8.37, 20.193], [-6.085, -1.687, 20.191], [-1.908, -3.361, 20.195], [-8.447, -5.023, 21.156], [-4.268, -6.697, 21.161], [-8.447, -8.365, 21.16], [-8.444, -1.685, 21.16], [-4.271, -3.359, 21.157], [-10.847, -5.028, 22.125], [-6.672, -6.695, 22.126], [-6.67, -0.017, 22.125], [-2.495, -1.686, 22.123], [-6.672, -3.357, 22.124], [-4.895, -5.029, 23.142], [-9.069, -6.697, 23.138], [-4.895, -8.366, 23.135], [-4.895, -1.69, 23.136], [-9.069, -3.356, 23.14], [-7.261, -5.025, 24.099], [-11.436, -6.698, 24.103], [-7.258, -8.363, 24.107], [-7.259, -1.685, 24.107], [-3.084, -3.352, 24.103], [-9.665, -5.028, 25.056], [-5.492, -6.699, 25.053], [-5.49, -0.016, 25.047], [-1.313, -1.686, 25.046], [-5.492, -3.357, 25.053]]}}, {"contact_face": "(101)", "contact_strains_percent": [-1.1, -2.2], "area_angstrom2": 104.6, "formula": "As26Ga42Mo40Sb24Si72", "electron_barrier_eV": 0.18, "hole_barrier_eV": 0.24, "interface_energy_J_per_m2": 1.81, "k_mesh": [4, 2, 1], "largest_force_eV_per_angstrom": 0.082, "relaxation_settled": true, "thickest_mixed_layer_angstrom": 0.0, "contact_atoms": 112, "contact_atoms_over_3.6_angstrom_from_the_semiconductors": 72, "structure_from_the_learned_potential": {"lattice_angstrom": [[8.351, 0.0, 0.0], [0.0, 12.527, 0.0], [-3.827, -4.325, 36.623]], "species": ["Si", "Si", "Si", "Si", "Si", "Si", "Si", "Si", "Si", "Si", "Si", "Si", "Si", "Si", "Si", "Si", "Mo", "Mo", "Mo", "Mo", "Mo", "Mo", "Mo", "Mo", "Si", "Si", "Si", "Si", "Si", "Si", "Si", "Si", "Sb", "Sb", "Sb", "Sb", "Sb", "Sb", "Ga", "Ga", "Ga", "Ga", "Ga", "Ga", "As", "As", "As", "As", "As", "As", "Ga", "Ga", "Ga", "Ga", "Ga", "Ga", "Sb", "Sb", "Sb", "Sb", "Sb", "Sb", "Ga", "Ga", "Ga", "Ga", "Ga", "Ga", "As", "As", "As", "As", "As", "As", "Ga", "Ga", "Ga", "Ga", "Ga", "Ga", "Sb", "Sb", "Sb", "Sb", "Sb", "Sb", "Ga", "Ga", "Ga", "Ga", "Ga", "Ga", "As", "As", "As", "As", "As", "As", "Ga", "Ga", "Ga", "Ga", "Ga", "Ga", "Sb", "Sb", "Sb", "Sb", "Sb", "Sb", "Ga", "Ga", "Ga", "Ga", "Ga", "Ga", "As", "As", "As", "As", "As", "As", "As", "As", "Mo", "Mo", "Mo", "Mo", "Mo", "Mo", "Mo", "Mo", "Si", "Si", "Si", "Si", "Si", "Si", "Si", "Si", "Si", "Si", "Si", "Si", "Si", "Si", "Si", "Si", "Mo", "Mo", "Mo", "Mo", "Mo", "Mo", "Mo", "Mo", "Si", "Si", "Si", "Si", "Si", "Si", "Si", "Si", "Si", "Si", "Si", "Si", "Si", "Si", "Si", "Si", "Mo", "Mo", "Mo", "Mo", "Mo", "Mo", "Mo", "Mo", "Si", "Si", "Si", "Si", "Si", "Si", "Si", "Si", "Si", "Si", "Si", "Si", "Si", "Si", "Si", "Si", "Mo", "Mo", "Mo", "Mo", "Mo", "Mo", "Mo", "Mo"], "cartesian_positions_angstrom": [[2.971, 8.881, -14.92], [2.97, 12.025, -14.921], [7.14, 4.19, -14.918], [7.146, 7.327, -14.908], [7.146, 1.052, -14.907], [2.972, 2.632, -14.902], [2.972, 5.747, -14.902], [7.148, 10.453, -14.895], [1.177, 10.453, -13.951], [5.344, 5.758, -13.932], [5.344, 2.624, -13.93], [1.159, 7.317, -13.922], [1.156, 4.191, -13.93], [5.333, 8.879, -13.92], [1.16, 1.066, -13.924], [5.333, 12.03, -13.919], [3.553, 10.452, -13.011], [7.723, 5.765, -12.989], [7.722, 2.613, -12.99], [3.562, 4.189, -13.003], [3.544, 7.295, -12.967], [3.545, 1.083, -12.966], [7.732, 8.914, -12.966], [7.733, 11.992, -12.969], [5.997, 4.192, -12.105], [1.836, 12.002, -12.096], [1.837, 8.905, -12.09], [5.984, 10.453, -12.054], [1.824, 5.738, -12.045], [6.017, 7.309, -12.038], [1.822, 2.638, -12.045], [6.02, 1.068, -12.035], [0.205, 10.44, -10.462], [4.273, 6.472, -10.317], [4.274, 1.888, -10.314], [0.048, 6.176, -10.254], [0.046, 2.195, -10.254], [4.206, 10.448, -10.239], [4.199, 4.18, -8.846], [8.308, 8.375, -8.715], [8.306, -0.011, -8.723], [4.147, 8.4, -8.589], [4.146, 12.49, -8.584], [8.353, 4.185, -8.583], [6.259, -0.005, -7.274], [6.233, 4.182, -7.312], [6.259, 8.366, -7.273], [2.042, 12.512, -7.288], [2.139, 4.181, -7.324], [2.045, 8.377, -7.285], [6.273, 10.445, -5.89], [6.259, 2.1, -5.907], [6.259, 6.264, -5.907], [2.077, 10.446, -5.893], [2.094, 2.1, -5.916], [2.094, 6.263, -5.916], [0.0, 10.439, -4.326], [8.351, 2.088, -4.326], [0.0, 6.264, -4.326], [4.176, 10.439, -4.326], [4.176, 2.088, -4.326], [4.176, 6.264, -4.326], [0.0, 0.0, -2.748], [8.351, 4.176, -2.748], [8.351, 8.351, -2.748], [4.176, 12.527, -2.748], [4.176, 4.176, -2.748], [4.176, 8.351, -2.748], [6.264, 0.0, -1.374], [6.264, 4.176, -1.374], [6.264, 8.351, -1.374], [2.088, 12.527, -1.374], [2.088, 4.176, -1.374], [2.088, 8.351, -1.374], [6.264, 10.439, 0.0], [6.264, 2.088, 0.0], [6.264, 6.264, 0.0], [2.088, 10.439, 0.0], [2.088, 2.088, 0.0], [2.088, 6.264, 0.0], [0.0, 10.439, 1.579], [8.351, 2.088, 1.579], [0.0, 6.264, 1.579], [4.176, 10.439, 1.579], [4.176, 2.088, 1.579], [4.176, 6.264, 1.579], [0.0, 0.0, 3.158], [8.351, 4.176, 3.158], [8.351, 8.351, 3.158], [4.176, 12.527, 3.158], [4.176, 4.176, 3.158], [4.176, 8.351, 3.158], [6.264, 0.0, 4.531], [6.264, 4.176, 4.531], [6.264, 8.351, 4.531], [2.088, 12.527, 4.531], [2.088, 4.176, 4.531], [2.088, 8.351, 4.531], [6.322, 10.443, 5.908], [6.308, 2.086, 5.905], [6.171, 6.262, 5.937], [2.031, 10.443, 5.926], [2.086, 2.087, 5.912], [2.136, 6.262, 5.907], [-0.003, 6.241, 7.388], [4.189, 10.459, 7.408], [4.203, 2.035, 7.453], [0.018, 2.089, 7.534], [8.338, 10.445, 7.616], [4.124, 6.248, 7.661], [0.038, 4.254, 9.11], [4.232, 12.478, 9.105], [0.014, 8.202, 9.128], [4.156, 8.515, 9.165], [4.11, 3.995, 9.215], [8.171, 0.063, 9.298], [2.109, 3.002, 10.631], [2.119, 9.26, 10.639], [6.292, 10.829, 10.658], [6.283, 1.426, 10.649], [6.305, 7.686, 10.648], [2.13, 6.129, 10.682], [6.323, 4.581, 10.658], [2.163, 12.387, 10.659], [0.45, 1.409, 11.785], [4.621, 3.024, 11.774], [0.454, 10.839, 11.8], [4.62, 9.24, 11.782], [0.446, 7.707, 11.785], [4.632, 6.128, 11.819], [0.449, 4.557, 11.788], [4.626, 12.393, 11.793], [6.973, 12.391, 12.737], [2.8, 4.57, 12.738], [6.98, 9.271, 12.737], [2.801, 7.69, 12.74], [6.985, 2.993, 12.739], [2.812, 1.44, 12.743], [2.812, 10.822, 12.75], [6.988, 6.134, 12.758], [1.0, 12.393, 13.704], [5.174, 4.568, 13.708], [5.175, 7.693, 13.713], [0.998, 9.266, 13.712], [0.998, 2.998, 13.713], [5.173, 1.434, 13.718], [5.172, 10.826, 13.723], [0.996, 6.131, 13.726], [3.387, 3.0, 14.73], [7.563, 1.43, 14.73], [3.386, 9.257, 14.735], [7.562, 7.699, 14.736], [7.562, 10.828, 14.736], [3.385, 12.394, 14.733], [7.561, 4.56, 14.735], [3.385, 6.128, 14.743], [1.596, 10.826, 15.715], [5.773, 12.393, 15.716], [1.597, 1.431, 15.712], [5.773, 2.997, 15.714], [1.597, 4.563, 15.718], [5.772, 6.129, 15.718], [1.597, 7.695, 15.718], [5.773, 9.26, 15.717], [3.952, 10.827, 16.71], [8.129, 12.394, 16.708], [3.952, 1.434, 16.709], [8.128, 2.996, 16.71], [3.953, 4.564, 16.711], [8.128, 6.13, 16.712], [3.952, 7.694, 16.712], [8.128, 9.263, 16.711], [6.332, 10.826, 17.713], [2.158, 12.392, 17.711], [6.332, 1.43, 17.712], [2.157, 2.997, 17.714], [6.333, 4.561, 17.715], [2.156, 6.128, 17.716], [6.333, 7.695, 17.715], [2.156, 9.259, 17.715], [0.364, 10.826, 18.712], [4.54, 12.392, 18.713], [0.364, 1.43, 18.712], [4.54, 2.996, 18.714], [0.366, 4.562, 18.716], [4.54, 6.128, 18.714], [0.366, 7.694, 18.717], [4.54, 9.26, 18.714], [2.72, 10.826, 19.702], [6.896, 12.393, 19.705], [2.72, 1.433, 19.701], [6.896, 2.993, 19.705], [2.721, 4.566, 19.708], [6.896, 6.129, 19.7], [2.721, 7.693, 19.709], [6.895, 9.266, 19.705], [5.105, 10.824, 20.695], [0.928, 12.391, 20.679], [5.105, 1.432, 20.694], [0.93, 2.993, 20.699], [5.104, 4.561, 20.694], [0.933, 6.128, 20.695], [5.104, 7.694, 20.694], [0.929, 9.262, 20.7]]}, "structure_relaxed_in_r2scan": {"lattice_angstrom": [[8.351, 0.0, 0.0], [0.0, 12.527, 0.0], [-3.677, -4.331, 36.621]], "species": ["Si", "Si", "Si", "Si", "Si", "Si", "Si", "Si", "Si", "Si", "Si", "Si", "Si", "Si", "Si", "Si", "Mo", "Mo", "Mo", "Mo", "Mo", "Mo", "Mo", "Mo", "Si", "Si", "Si", "Si", "Si", "Si", "Si", "Si", "Sb", "Sb", "Sb", "Sb", "Sb", "Sb", "Ga", "Ga", "Ga", "Ga", "Ga", "Ga", "As", "As", "As", "As", "As", "As", "Ga", "Ga", "Ga", "Ga", "Ga", "Ga", "Sb", "Sb", "Sb", "Sb", "Sb", "Sb", "Ga", "Ga", "Ga", "Ga", "Ga", "Ga", "As", "As", "As", "As", "As", "As", "Ga", "Ga", "Ga", "Ga", "Ga", "Ga", "Sb", "Sb", "Sb", "Sb", "Sb", "Sb", "Ga", "Ga", "Ga", "Ga", "Ga", "Ga", "As", "As", "As", "As", "As", "As", "Ga", "Ga", "Ga", "Ga", "Ga", "Ga", "Sb", "Sb", "Sb", "Sb", "Sb", "Sb", "Ga", "Ga", "Ga", "Ga", "Ga", "Ga", "As", "As", "As", "As", "As", "As", "As", "As", "Mo", "Mo", "Mo", "Mo", "Mo", "Mo", "Mo", "Mo", "Si", "Si", "Si", "Si", "Si", "Si", "Si", "Si", "Si", "Si", "Si", "Si", "Si", "Si", "Si", "Si", "Mo", "Mo", "Mo", "Mo", "Mo", "Mo", "Mo", "Mo", "Si", "Si", "Si", "Si", "Si", "Si", "Si", "Si", "Si", "Si", "Si", "Si", "Si", "Si", "Si", "Si", "Mo", "Mo", "Mo", "Mo", "Mo", "Mo", "Mo", "Mo", "Si", "Si", "Si", "Si", "Si", "Si", "Si", "Si", "Si", "Si", "Si", "Si", "Si", "Si", "Si", "Si", "Mo", "Mo", "Mo", "Mo", "Mo", "Mo", "Mo", "Mo"], "cartesian_positions_angstrom": [[2.887, 8.878, -14.939], [2.887, 12.021, -14.94], [7.056, 4.186, -14.936], [7.064, 7.322, -14.925], [7.064, 1.05, -14.924], [2.885, 2.623, -14.919], [2.884, 5.75, -14.918], [7.056, 10.45, -14.906], [1.116, 10.448, -13.974], [5.282, 5.781, -13.935], [5.282, 2.591, -13.935], [1.089, 7.294, -13.906], [1.089, 4.186, -13.917], [5.263, 8.868, -13.9], [1.09, 1.08, -13.907], [5.264, 12.032, -13.9], [3.508, 10.45, -13.052], [7.673, 5.755, -13.02], [7.673, 2.617, -13.02], [3.526, 4.186, -13.049], [3.484, 7.295, -12.984], [3.485, 1.077, -12.985], [7.682, 8.92, -12.999], [7.684, 11.98, -13.0], [5.914, 4.186, -12.119], [1.788, 11.989, -12.117], [1.79, 8.912, -12.112], [5.955, 10.45, -12.042], [1.818, 5.706, -12.023], [6.009, 7.316, -12.025], [1.818, 2.666, -12.023], [6.009, 1.055, -12.025], [0.145, 10.433, -10.509], [4.266, 6.472, -10.34], [4.265, 1.888, -10.338], [0.033, 6.133, -10.277], [0.035, 2.226, -10.279], [4.18, 10.445, -10.254], [4.196, 4.18, -8.869], [8.372, 8.334, -8.743], [8.372, 0.02, -8.75], [4.196, 8.399, -8.608], [4.196, 12.487, -8.606], [8.357, 4.178, -8.55], [6.302, -0.016, -7.289], [6.226, 4.178, -7.3], [6.302, 8.371, -7.288], [2.082, 12.517, -7.288], [2.144, 4.178, -7.308], [2.084, 8.364, -7.286], [6.28, 10.441, -5.897], [6.263, 2.089, -5.916], [6.263, 6.265, -5.916], [2.079, 10.441, -5.901], [2.092, 2.097, -5.915], [2.093, 6.258, -5.915], [0.0, 10.439, -4.326], [8.351, 2.088, -4.326], [0.0, 6.264, -4.326], [4.176, 10.439, -4.326], [4.176, 2.088, -4.326], [4.176, 6.264, -4.326], [0.0, 0.0, -2.748], [8.351, 4.176, -2.748], [8.351, 8.351, -2.748], [4.176, 12.527, -2.748], [4.176, 4.176, -2.748], [4.176, 8.351, -2.748], [6.264, 0.0, -1.374], [6.264, 4.176, -1.374], [6.264, 8.351, -1.374], [2.088, 12.527, -1.374], [2.088, 4.176, -1.374], [2.088, 8.351, -1.374], [6.264, 10.439, 0.0], [6.264, 2.088, 0.0], [6.264, 6.264, 0.0], [2.088, 10.439, 0.0], [2.088, 2.088, 0.0], [2.088, 6.264, 0.0], [0.0, 10.439, 1.579], [8.351, 2.088, 1.579], [0.0, 6.264, 1.579], [4.176, 10.439, 1.579], [4.176, 2.088, 1.579], [4.176, 6.264, 1.579], [0.0, 0.0, 3.158], [8.351, 4.176, 3.158], [8.351, 8.351, 3.158], [4.176, 12.527, 3.158], [4.176, 4.176, 3.158], [4.176, 8.351, 3.158], [6.264, 0.0, 4.531], [6.264, 4.176, 4.531], [6.264, 8.351, 4.531], [2.088, 12.527, 4.531], [2.088, 4.176, 4.531], [2.088, 8.351, 4.531], [6.293, 10.444, 5.908], [6.266, 2.088, 5.893], [6.162, 6.261, 5.948], [2.007, 10.446, 5.936], [2.063, 2.088, 5.899], [2.12, 6.262, 5.912], [-0.011, 6.282, 7.424], [4.17, 10.462, 7.434], [4.174, 2.016, 7.465], [-0.012, 2.18, 7.511], [8.308, 10.454, 7.64], [4.116, 6.254, 7.67], [0.053, 4.293, 9.127], [4.266, 12.482, 9.116], [0.022, 8.236, 9.156], [4.184, 8.509, 9.159], [4.164, 3.998, 9.161], [8.368, 0.144, 9.17], [2.058, 2.951, 10.6], [2.054, 9.297, 10.596], [6.292, 10.775, 10.738], [6.246, 1.456, 10.646], [6.23, 7.629, 10.599], [2.127, 6.139, 10.749], [6.243, 4.61, 10.61], [2.089, 12.342, 10.626], [0.379, 1.384, 11.76], [4.561, 3.025, 11.765], [0.375, 10.819, 11.824], [4.568, 9.217, 11.781], [0.398, 7.702, 11.783], [4.55, 6.118, 11.842], [0.4, 4.542, 11.776], [4.576, 12.381, 11.776], [6.928, 12.386, 12.729], [2.753, 4.545, 12.734], [6.931, 9.238, 12.745], [2.753, 7.691, 12.747], [6.942, 2.98, 12.715], [2.772, 1.44, 12.713], [2.777, 10.794, 12.738], [6.956, 6.126, 12.738], [0.978, 12.385, 13.694], [5.154, 4.546, 13.704], [5.152, 7.686, 13.716], [0.975, 9.246, 13.715], [0.972, 2.986, 13.706], [5.148, 1.421, 13.707], [5.148, 10.816, 13.722], [0.973, 6.116, 13.729], [3.373, 2.984, 14.718], [7.55, 1.423, 14.716], [3.373, 9.248, 14.731], [7.549, 7.685, 14.729], [7.548, 10.817, 14.728], [3.372, 12.387, 14.711], [7.55, 4.546, 14.717], [3.372, 6.116, 14.732], [1.591, 10.818, 15.716], [5.769, 12.383, 15.714], [1.591, 1.42, 15.71], [5.768, 2.985, 15.711], [1.594, 4.551, 15.716], [5.768, 6.116, 15.718], [1.594, 7.684, 15.72], [5.769, 9.251, 15.719], [3.964, 10.819, 16.698], [8.139, 12.383, 16.7], [3.964, 1.421, 16.695], [8.14, 2.985, 16.697], [3.964, 4.552, 16.702], [8.141, 6.116, 16.699], [3.964, 7.682, 16.704], [8.14, 9.253, 16.702], [6.355, 10.818, 17.7], [2.181, 12.384, 17.688], [6.355, 1.421, 17.695], [2.179, 2.987, 17.695], [6.356, 4.55, 17.693], [2.181, 6.117, 17.701], [6.356, 7.684, 17.696], [2.179, 9.25, 17.698], [0.397, 10.818, 18.705], [4.572, 12.383, 18.706], [0.397, 1.421, 18.703], [4.572, 2.984, 18.702], [0.398, 4.554, 18.706], [4.573, 6.118, 18.707], [0.399, 7.682, 18.707], [4.573, 9.253, 18.703], [2.771, 10.817, 19.687], [6.946, 12.383, 19.69], [2.771, 1.422, 19.686], [6.947, 2.985, 19.688], [2.772, 4.553, 19.69], [6.949, 6.118, 19.684], [2.772, 7.683, 19.69], [6.947, 9.253, 19.688], [5.162, 10.813, 20.667], [0.987, 12.383, 20.655], [5.162, 1.425, 20.666], [0.985, 2.988, 20.67], [5.161, 4.552, 20.665], [0.992, 6.118, 20.67], [5.161, 7.685, 20.665], [0.986, 9.25, 20.671]]}}, {"contact_face": "(001)", "contact_strains_percent": [3.1, 3.1], "area_angstrom2": 87.2, "formula": "As20Ga45Mo32Sb20Si60", "electron_barrier_eV": 0.2, "hole_barrier_eV": 0.21, "interface_energy_J_per_m2": 1.91, "k_mesh": [4, 4, 1], "largest_force_eV_per_angstrom": 0.044, "relaxation_settled": true, "thickest_mixed_layer_angstrom": 0.0, "contact_atoms": 92, "contact_atoms_over_3.6_angstrom_from_the_semiconductors": 60, "structure_from_the_learned_potential": {"lattice_angstrom": [[4.176, 8.351, 0.0], [-8.351, 4.176, 0.0], [2.086, 3.14, 40.261]], "species": ["Si", "Si", "Si", "Si", "Si", "Si", "Si", "Si", "Mo", "Mo", "Mo", "Mo", "Mo", "Mo", "Mo", "Mo", "Si", "Si", "Si", "Si", "Si", "Si", "Ga", "Ga", "Ga", "Ga", "Ga", "Sb", "Sb", "Sb", "Sb", "Sb", "Ga", "Ga", "Ga", "Ga", "Ga", "As", "As", "As", "As", "As", "Ga", "Ga", "Ga", "Ga", "Ga", "Sb", "Sb", "Sb", "Sb", "Sb", "Ga", "Ga", "Ga", "Ga", "Ga", "As", "As", "As", "As", "As", "Ga", "Ga", "Ga", "Ga", "Ga", "Sb", "Sb", "Sb", "Sb", "Sb", "Ga", "Ga", "Ga", "Ga", "Ga", "As", "As", "As", "As", "As", "Ga", "Ga", "Ga", "Ga", "Ga", "Sb", "Sb", "Sb", "Sb", "Sb", "Ga", "Ga", "Ga", "Ga", "Ga", "As", "As", "As", "As", "As", "Ga", "Ga", "Ga", "Ga", "Ga", "Si", "Si", "Si", "Si", "Si", "Si", "Mo", "Mo", "Mo", "Mo", "Mo", "Mo", "Mo", "Mo", "Si", "Si", "Si", "Si", "Si", "Si", "Si", "Si", "Si", "Si", "Si", "Si", "Si", "Si", "Si", "Si", "Mo", "Mo", "Mo", "Mo", "Mo", "Mo", "Mo", "Mo", "Si", "Si", "Si", "Si", "Si", "Si", "Si", "Si", "Si", "Si", "Si", "Si", "Si", "Si", "Si", "Si", "Mo", "Mo", "Mo", "Mo", "Mo", "Mo", "Mo", "Mo", "Si", "Si", "Si", "Si", "Si", "Si", "Si", "Si"], "cartesian_positions_angstrom": [[-2.108, 9.416, -15.658], [2.101, 7.277, -15.66], [-4.188, 5.197, -15.646], [0.004, 3.146, -15.646], [-5.226, 8.362, -15.632], [-7.31, 4.156, -15.632], [-3.14, 2.096, -15.581], [-1.043, 6.25, -15.582], [-0.002, 8.349, -14.431], [-4.181, 10.435, -14.414], [-3.176, 7.327, -14.384], [-1.004, 1.019, -14.383], [-2.091, 4.174, -14.374], [-5.261, 3.142, -14.365], [1.077, 5.204, -14.369], [-6.266, 6.261, -14.301], [2.007, 7.45, -13.211], [-2.01, 9.24, -13.206], [-4.101, 5.23, -13.169], [-5.233, 8.277, -13.129], [-0.083, 3.114, -13.17], [-7.296, 4.244, -13.13], [-1.072, 6.298, -12.914], [-3.106, 2.045, -12.912], [-6.254, 6.286, -11.566], [-2.056, 10.985, -11.537], [2.046, 5.704, -11.536], [-3.889, 6.187, -10.362], [-0.266, 2.168, -10.361], [-3.962, 2.163, -10.259], [-0.222, 6.196, -10.257], [-4.181, 10.441, -10.121], [0.0, 8.356, -8.75], [-0.067, 0.09, -8.677], [-4.106, 8.263, -8.678], [-4.115, 4.234, -8.64], [-0.061, 4.123, -8.64], [-6.268, 4.199, -7.336], [2.094, 4.16, -7.338], [2.049, 8.356, -7.287], [-2.088, 4.178, -7.206], [-2.048, 8.353, -7.287], [-2.092, 10.466, -5.929], [-6.264, 6.268, -5.928], [2.091, 6.243, -5.93], [-2.098, 2.076, -5.89], [-2.078, 6.281, -5.891], [-4.176, 2.088, -4.326], [-4.176, 6.264, -4.326], [-4.176, 10.439, -4.326], [0.0, 2.088, -4.326], [0.0, 6.264, -4.326], [-4.176, 4.176, -2.748], [-4.176, 8.351, -2.748], [0.0, 0.0, -2.748], [0.0, 4.176, -2.748], [0.0, 8.351, -2.748], [-6.264, 4.176, -1.374], [2.088, 4.176, -1.374], [2.088, 8.351, -1.374], [-2.088, 4.176, -1.374], [-2.088, 8.351, -1.374], [-2.088, 10.439, 0.0], [-6.264, 6.264, 0.0], [2.088, 6.264, 0.0], [-2.088, 2.088, 0.0], [-2.088, 6.264, 0.0], [-4.176, 2.088, 1.579], [-4.176, 6.264, 1.579], [-4.176, 10.439, 1.579], [0.0, 2.088, 1.579], [0.0, 6.264, 1.579], [-4.176, 4.176, 3.158], [-4.176, 8.351, 3.158], [0.0, 0.0, 3.158], [0.0, 4.176, 3.158], [0.0, 8.351, 3.158], [-6.264, 4.176, 4.531], [2.088, 4.176, 4.531], [2.088, 8.351, 4.531], [-2.088, 4.176, 4.531], [-2.088, 8.351, 4.531], [-2.099, 10.427, 5.934], [-6.262, 6.256, 5.881], [2.088, 6.265, 5.916], [-2.091, 2.096, 5.882], [-2.078, 6.277, 5.934], [-0.001, 2.085, 7.428], [-4.205, 6.211, 7.495], [-4.149, 2.133, 7.497], [0.018, 6.268, 7.532], [-4.195, 10.427, 7.53], [0.132, 8.414, 9.081], [-8.321, 4.224, 9.061], [-4.309, 8.281, 9.08], [-0.023, 4.12, 9.065], [-4.174, 4.173, 9.172], [-2.089, 8.343, 10.234], [-6.308, 4.183, 10.489], [-2.046, 4.152, 10.488], [2.263, 8.455, 10.56], [1.92, 4.039, 10.567], [-2.543, 10.34, 11.542], [-1.632, 6.347, 11.546], [2.096, 6.249, 11.577], [-6.24, 5.216, 12.863], [-2.121, 3.134, 12.862], [3.06, 8.491, 13.078], [1.1, 4.046, 13.092], [0.071, 7.296, 13.112], [-4.256, 9.406, 13.111], [-0.848, 10.524, 13.196], [-3.334, 6.179, 13.198], [2.085, 6.266, 14.276], [-3.149, 11.453, 14.337], [-1.034, 5.254, 14.339], [-0.002, 2.091, 14.338], [1.022, 9.362, 14.371], [-5.205, 7.345, 14.372], [-2.092, 8.355, 14.399], [-4.179, 4.177, 14.412], [-2.075, 3.138, 15.552], [-6.284, 5.216, 15.553], [3.151, 8.34, 15.601], [1.017, 4.191, 15.606], [-0.015, 7.306, 15.61], [-4.168, 9.4, 15.609], [-1.087, 10.424, 15.637], [-3.094, 6.283, 15.638], [1.044, 9.401, 16.899], [2.083, 6.267, 16.898], [-3.138, 11.501, 16.895], [-2.093, 8.354, 16.903], [-1.047, 5.209, 16.898], [-0.006, 2.091, 16.88], [-5.229, 7.308, 16.898], [-4.181, 4.179, 16.906], [-1.052, 10.441, 18.196], [-0.003, 7.306, 18.191], [3.128, 8.353, 18.181], [-4.181, 9.404, 18.19], [-3.132, 6.269, 18.195], [-2.088, 3.135, 18.188], [1.04, 4.181, 18.183], [-6.272, 5.223, 18.188], [1.039, 9.401, 19.46], [2.083, 6.269, 19.456], [-3.137, 11.491, 19.457], [-2.092, 8.356, 19.46], [-1.048, 5.222, 19.462], [-0.005, 2.093, 19.449], [-5.224, 7.312, 19.455], [-4.18, 4.181, 19.455], [-1.049, 10.445, 20.784], [-0.005, 7.312, 20.785], [3.124, 8.358, 20.779], [-4.182, 9.401, 20.779], [-3.135, 6.267, 20.782], [-2.093, 3.136, 20.776], [1.037, 4.18, 20.782], [-6.27, 5.226, 20.772], [-3.142, 11.487, 22.049], [-2.094, 8.356, 22.056], [1.038, 9.396, 22.048], [2.084, 6.268, 22.054], [-5.222, 7.314, 22.048], [-4.182, 4.183, 22.044], [-1.048, 5.227, 22.05], [-0.004, 2.09, 22.042], [-1.047, 10.444, 23.341], [-0.005, 7.314, 23.35], [3.115, 8.36, 23.338], [-4.182, 9.401, 23.336], [-3.127, 6.267, 23.339], [-2.093, 3.138, 23.331], [1.036, 4.183, 23.342], [-6.27, 5.225, 23.336]]}, "structure_relaxed_in_r2scan": {"lattice_angstrom": [[4.176, 8.351, 0.0], [-8.351, 4.176, 0.0], [2.092, 3.14, 40.211]], "species": ["Si", "Si", "Si", "Si", "Si", "Si", "Si", "Si", "Mo", "Mo", "Mo", "Mo", "Mo", "Mo", "Mo", "Mo", "Si", "Si", "Si", "Si", "Si", "Si", "Ga", "Ga", "Ga", "Ga", "Ga", "Sb", "Sb", "Sb", "Sb", "Sb", "Ga", "Ga", "Ga", "Ga", "Ga", "As", "As", "As", "As", "As", "Ga", "Ga", "Ga", "Ga", "Ga", "Sb", "Sb", "Sb", "Sb", "Sb", "Ga", "Ga", "Ga", "Ga", "Ga", "As", "As", "As", "As", "As", "Ga", "Ga", "Ga", "Ga", "Ga", "Sb", "Sb", "Sb", "Sb", "Sb", "Ga", "Ga", "Ga", "Ga", "Ga", "As", "As", "As", "As", "As", "Ga", "Ga", "Ga", "Ga", "Ga", "Sb", "Sb", "Sb", "Sb", "Sb", "Ga", "Ga", "Ga", "Ga", "Ga", "As", "As", "As", "As", "As", "Ga", "Ga", "Ga", "Ga", "Ga", "Si", "Si", "Si", "Si", "Si", "Si", "Mo", "Mo", "Mo", "Mo", "Mo", "Mo", "Mo", "Mo", "Si", "Si", "Si", "Si", "Si", "Si", "Si", "Si", "Si", "Si", "Si", "Si", "Si", "Si", "Si", "Si", "Mo", "Mo", "Mo", "Mo", "Mo", "Mo", "Mo", "Mo", "Si", "Si", "Si", "Si", "Si", "Si", "Si", "Si", "Si", "Si", "Si", "Si", "Si", "Si", "Si", "Si", "Mo", "Mo", "Mo", "Mo", "Mo", "Mo", "Mo", "Mo", "Si", "Si", "Si", "Si", "Si", "Si", "Si", "Si"], "cartesian_positions_angstrom": [[-2.115, 9.423, -15.607], [2.106, 7.271, -15.607], [-4.186, 5.182, -15.589], [0.003, 3.16, -15.59], [-5.211, 8.361, -15.582], [-7.324, 4.158, -15.582], [-3.155, 2.083, -15.547], [-1.028, 6.26, -15.546], [-0.003, 8.347, -14.352], [-4.18, 10.435, -14.35], [-3.168, 7.303, -14.326], [-1.014, 1.04, -14.328], [-2.091, 4.171, -14.325], [-5.284, 3.14, -14.307], [1.1, 5.202, -14.307], [-6.267, 6.259, -14.244], [2.027, 7.431, -13.194], [-2.035, 9.266, -13.194], [-4.122, 5.2, -13.119], [-5.225, 8.263, -13.103], [-0.061, 3.141, -13.118], [-7.31, 4.257, -13.104], [-1.052, 6.25, -12.865], [-3.126, 2.092, -12.866], [-6.258, 6.263, -11.55], [-2.026, 10.998, -11.515], [2.027, 5.701, -11.514], [-3.875, 6.254, -10.38], [-0.292, 2.1, -10.383], [-3.891, 2.169, -10.266], [-0.283, 6.183, -10.266], [-4.175, 10.438, -10.127], [-0.001, 8.352, -8.761], [-0.053, 0.064, -8.641], [-4.123, 8.287, -8.639], [-4.091, 4.268, -8.662], [-0.085, 4.085, -8.662], [-6.248, 4.198, -7.339], [2.072, 4.156, -7.339], [2.046, 8.34, -7.285], [-2.088, 4.176, -7.205], [-2.046, 8.363, -7.283], [-2.087, 10.468, -5.925], [-6.264, 6.264, -5.925], [2.087, 6.237, -5.925], [-2.101, 2.069, -5.889], [-2.075, 6.283, -5.889], [-4.176, 2.088, -4.326], [-4.176, 6.264, -4.326], [-4.176, 10.439, -4.326], [0.0, 2.088, -4.326], [0.0, 6.264, -4.326], [-4.176, 4.176, -2.748], [-4.176, 8.351, -2.748], [0.0, 0.0, -2.748], [0.0, 4.176, -2.748], [0.0, 8.351, -2.748], [-6.264, 4.176, -1.374], [2.088, 4.176, -1.374], [2.088, 8.351, -1.374], [-2.088, 4.176, -1.374], [-2.088, 8.351, -1.374], [-2.088, 10.439, 0.0], [-6.264, 6.264, 0.0], [2.088, 6.264, 0.0], [-2.088, 2.088, 0.0], [-2.088, 6.264, 0.0], [-4.176, 2.088, 1.579], [-4.176, 6.264, 1.579], [-4.176, 10.439, 1.579], [0.0, 2.088, 1.579], [0.0, 6.264, 1.579], [-4.176, 4.176, 3.158], [-4.176, 8.351, 3.158], [0.0, 0.0, 3.158], [0.0, 4.176, 3.158], [0.0, 8.351, 3.158], [-6.264, 4.176, 4.531], [2.088, 4.176, 4.531], [2.088, 8.351, 4.531], [-2.088, 4.176, 4.531], [-2.088, 8.351, 4.531], [-2.096, 10.433, 5.932], [-6.261, 6.253, 5.888], [2.09, 6.264, 5.912], [-2.088, 2.099, 5.888], [-2.074, 6.27, 5.932], [0.001, 2.088, 7.438], [-4.194, 6.207, 7.488], [-4.152, 2.144, 7.491], [0.025, 6.246, 7.525], [-4.196, 10.456, 7.522], [0.126, 8.404, 9.032], [-8.375, 4.236, 9.074], [-4.298, 8.299, 9.028], [0.033, 4.113, 9.076], [-4.172, 4.177, 9.176], [-2.087, 8.352, 10.18], [-6.325, 4.21, 10.476], [-2.02, 4.143, 10.477], [2.198, 8.494, 10.581], [1.991, 4.017, 10.578], [-2.55, 10.346, 11.518], [-1.62, 6.359, 11.519], [2.096, 6.254, 11.578], [-6.27, 5.178, 12.831], [-2.083, 3.179, 12.832], [3.104, 8.445, 13.103], [1.07, 4.09, 13.108], [0.079, 7.303, 13.128], [-4.253, 9.406, 13.126], [-0.901, 10.505, 13.228], [-3.272, 6.206, 13.229], [2.087, 6.265, 14.264], [-3.152, 11.43, 14.318], [-1.026, 5.282, 14.321], [-0.0, 2.092, 14.322], [1.047, 9.37, 14.34], [-5.222, 7.338, 14.34], [-2.088, 8.356, 14.375], [-4.176, 4.179, 14.378], [-2.084, 3.154, 15.553], [-6.268, 5.205, 15.552], [3.164, 8.346, 15.596], [1.011, 4.188, 15.596], [-0.005, 7.324, 15.6], [-4.17, 9.386, 15.599], [-1.092, 10.425, 15.628], [-3.083, 6.286, 15.629], [1.057, 9.404, 16.891], [2.088, 6.268, 16.897], [-3.133, 11.49, 16.891], [-2.088, 8.356, 16.902], [-1.043, 5.219, 16.892], [-0.0, 2.092, 16.887], [-5.232, 7.307, 16.89], [-4.176, 4.179, 16.903], [-1.038, 10.443, 18.181], [0.001, 7.307, 18.176], [3.129, 8.354, 18.175], [-4.176, 9.403, 18.177], [-3.138, 6.267, 18.183], [-2.082, 3.138, 18.171], [1.047, 4.181, 18.173], [-6.27, 5.221, 18.169], [1.044, 9.4, 19.442], [2.087, 6.267, 19.439], [-3.13, 11.484, 19.44], [-2.087, 8.356, 19.443], [-1.044, 5.226, 19.442], [0.002, 2.093, 19.435], [-5.222, 7.31, 19.44], [-4.178, 4.179, 19.439], [-1.04, 10.44, 20.789], [0.001, 7.312, 20.786], [3.134, 8.357, 20.786], [-4.176, 9.398, 20.785], [-3.136, 6.268, 20.789], [-2.087, 3.135, 20.78], [1.043, 4.179, 20.786], [-6.264, 5.224, 20.78], [-3.135, 11.486, 22.05], [-2.09, 8.359, 22.053], [1.048, 9.394, 22.055], [2.09, 6.264, 22.05], [-5.216, 7.313, 22.052], [-4.175, 4.174, 22.047], [-1.046, 5.228, 22.053], [-0.0, 2.098, 22.046], [-1.041, 10.433, 23.337], [0.0, 7.311, 23.331], [3.132, 8.357, 23.333], [-4.176, 9.399, 23.329], [-3.132, 6.266, 23.334], [-2.088, 3.136, 23.324], [1.041, 4.19, 23.335], [-6.263, 5.224, 23.328]]}}], "notes_on_the_results": {"notes": ["in cells 1 and 2 the two interfaces together are rich in the semiconductor's anions, as the search could choose among a face's endings and add atoms; a real contact with fewer to draw on could have another barrier", "at electron barriers under 0.19 eV the Fermi level is inside r²SCAN's own conduction band, whose electrons may hold the barrier up", "at hole barriers under −0.03 eV the Fermi level is inside r²SCAN's own valence band, whose holes may hold the barrier up", "the search could add or remove atoms at the chemical potentials given, as if from a reservoir, and the interface energy includes what that gained; had the two crystals been their only source, with pure elements left over or the alloy's proportions shifted, the same cells would give 2.01 J/m², or less if those elements reacted in turn", "along (001) this ordered alloy is a stack of pure planes, and the search tried only three of each face's four endings, so which parent compound's layer meets the contact, and a surplus of up to a plane, may come from that limit or from only a slight preference"]}, "run_times": ["structure search with the learned potential PET-MAD, 5 runs (152 to 204 atoms): 719 to 1,088 s each on 16 vCPUs (AMD EPYC).", "r²SCAN relaxation in our DFT code, 3 runs (152 to 204 atoms): 300 to 608 s each on 16 vCPUs (AMD EPYC).", "r²SCAN single point in our DFT code (152 atoms): 1,694 s on 16 vCPUs (Intel Xeon).", "r²SCAN single point in our DFT code, 2 runs (177 to 204 atoms): 184 to 255 s each on 60 vCPUs (AMD EPYC, Intel Xeon)."]}